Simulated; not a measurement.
{"formula": "Na2SO4", "space_group": "Fddd", "property": "surface energy and band edges", "of": {"face": "(1 1 1)", "termination": "Na, with O at 0.68 Å beneath it as cut"}, "method": {"name": "r²SCAN on a slab, with HSE06 for the band edges that are marked so", "program": "dft", "known_error": "In our tests on ten faces, ionisation energies were on average 0.4 eV off in HSE06 and 0.8 in r²SCAN, and up to 1.1 and 1.7 too low (MgO), and seven faces' affinities 0.3 and 0.4 eV off on average, and up to 0.9 and 1.2; the surface energy is untested."}, "notes": ["The cut breaks 15.9 Na–O (2.32 to 2.42 Å) bonds per nm², for the two new faces together.", "The slab is bare and stoichiometric. A learned potential (PET-OMat) chose its cut and starting positions, from which r²SCAN relaxed it, with its middle held. A reconstruction may have been missed.", "The remaining notes are on the crystal's structure and ground state.", "The gap in r²SCAN is typically 20 to 30% too narrow, by our tests."], "structure": {"origin_choice": 2, "cell": {"a": 5.855, "b": 9.73, "c": 12.268}, "sites": [["Na", "16f", 0.125, 0.4401, 0.125], ["S", "8a", 0.125, 0.125, 0.125], ["O", "32h", 0.0213, 0.285, 0.4433]], "relaxed_in": "r²SCAN", "starting_structure": "a measured one from the Crystallography Open Database", "slab": {"atoms": 70, "thickness_A": 23.2, "surface_cell": {"a": 5.68, "b": 6.8, "gamma": 102.8}}}, "values": {"surface_energy_J_per_m2": 0.36, "ionisation_energy_eV": 5.45, "electron_affinity_eV": -0.49, "ionisation_energy_hse06_eV": 6.34, "electron_affinity_hse06_eV": -0.77, "tensile_surface_stress_averaged_over_directions_N_per_m": 0.2, "outer_atoms_move_out_from_slab_middle_A": {"Na": -0.19}}, "ground_state": {"method": "r²SCAN", "program": "dft", "energy_above_hull_meV_per_atom": 0, "magnetic_order": "none"}, "notes_on_the_results": {"notes": ["The slab's lowest empty level lies 0.7 eV below the crystal's conduction band. It isn't counted as a state of the face, since it is bound by under 0.7 eV, if at all, and so probably spreads into the vacuum."]}, "run_times": {"this_property": ["The learned potential PET-OMat, first guess at the structure, which DFT may not use (14 atoms): 14 s on 4 vCPUs (AMD EPYC).", "The learned potential PET-OMat, screening and relaxations of candidate slabs, 3 runs (at most 128 atoms): from 79 s (1 face) to 7.7 min (13 faces) on 16 vCPUs (AMD EPYC), summing to 11 min.", "r²SCAN relaxation in a fixed cell, 6 runs (9 k-points, cell with vacuum): from 10 s (28 atoms, 4 steps) to 23 s (70 atoms, 5 steps) on 16 vCPUs (AMD EPYC), summing to 1.7 min.", "r²SCAN single point, 6 runs (cell with vacuum): from 7 s (42 atoms, 16 k-points) to 23 s (70 atoms, 12 k-points) on 16 vCPUs (AMD EPYC), summing to 85 s.", "r²SCAN single point, 6 runs: from 5 s (14 atoms, 60 k-points) to 79 s (28 atoms, 16 k-points, cell with vacuum) on 4 vCPUs, summing to 2.2 min.", "r²SCAN single point with band energies, 3 runs (cell with vacuum): from 30 s (42 atoms, 16 k-points, bands at 38 k-points) to 59 s (70 atoms, 12 k-points, bands at 29 k-points) on 16 vCPUs (AMD EPYC), summing to 2.3 min.", "r²SCAN single point with band energies, 2 runs (14 atoms, bands at 1 k-point): 6 s (32 k-points) and 15 s (45 k-points) on 4 vCPUs.", "HSE06 single point with band energies (14 atoms, 32 k-points, bands at 2 k-points): 14 s on 16 vCPUs (AMD EPYC).", "HSE06 single point, 3 runs (cell with vacuum): from 24 s (28 atoms, 9 k-points) to 54 s (42 atoms, 6 k-points) on 16 vCPUs (AMD EPYC), summing to 1.8 min.", "Together these used 5.0 vCPU-hours.", "These runs were for 3 cuts of its faces together."]}}